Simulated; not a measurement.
{"material": "A free film of rock salt (Fm-3m) MgO with (110) faces, 9 layers of cations thick, at its crystal's own lattice, bare", "series": ["A free film of rock salt (Fm-3m) MgO with (110) faces, at its crystal's own lattice, bare. What changes is the thickness.", "A free film of a compound in the phase rock salt (Fm-3m) with (110) faces, 9 layers of cations thick, at its crystal's own lattice, bare. What changes is the compound."], "method": "Plane-wave PAW DFT in VASP 6.6.1, with static nuclei and a 600 eV cutoff, on a neutral periodic film of Mg9O9 with 14 Å of vacuum and a dipole correction. It was cut from the crystal's r²SCAN+rVV10 structure (indexed on a cell of 4.187, 4.187 and 4.187 Å at 90.0°, 90.0° and 90.0°), with a face of 2.961 × 4.187 Å at 90.0°. Energies are on a 5×2 k-mesh that is shifted off Γ. Levels are on a 6×4 one with Γ, which can miss a band's edge, and so are HSE06's energies, as differences from r²SCAN+rVV10's. One-shot HSE06 is HSE06's energy and levels on r²SCAN+rVV10's orbitals, without self-consistency. There is no vibrational energy, substrate or electrode. The learned potential PET-MAD, with an electrostatic term of ours, relaxed 124 arrangements of a face on 1 cut between the layers of cations, with the inside held, and then 10 whole films. With its steps, r²SCAN+rVV10 relaxed 1 structure. No larger cell was searched, and no other phase unless the film fell into it. Every atom was free, with no symmetry. The other functionals' values are single points on that structure and on its crystal's. By our own marks, a film keeps its phase if at most a twentieth of its middle layers' bonds break, as few are new, and as vectors they lie within 0.35 Å of the crystal's on average. A bond that moves by over 1.2 Å counts as broken.", "known_errors": ["r²SCAN+rVV10's bare surface energies, as means over Wulff shapes, against 17 measured on oxides, nearly all by calorimetry on powders: 28% off on average (our mark is 25%), and 7 are too large in size; the changes between them are 79% off (mark 50%), and 37 of 49 go the right way. This missed our marks. The measurements disagree too: monoclinic ZrO2 has 3.45 J/m² by its heat of solution (Radha et al., 2009), and 1.93 by that of adsorbing water (Drazin and Castro, 2015).", "r²SCAN+rVV10's shifts of the outer atoms, against 18 from diffraction on TiO2, Al2O3, MgO and ZnO: 64% off on average (our mark is 40%), and 12 are too large in size; 16 of 18 have the right sign. This missed our marks.", "The crystals' ionisation energies in HSE06, one-shot or self-consistent, against 9 from photoemission on oxides and GaN: 7% off on average (our mark is 10%), and 3 are too large in size; the changes between them are 71% off (mark 50%), and 24 of 27 go the right way. This missed our marks.", "A search with twice the effort, from another seed, found a lower form, by over 0.02 J/m², in 0 of 40 bare films that keep their phase. The largest gain was 0.00 J/m², or 0% of their mean surface energy.", "The records give the forms so found, but a film with no such start may have missed as much.", "In PBEsol, Quantum ESPRESSO's energies for each area differ from VASP's by 1.1% on average, in 82 of our bare films.", "On average over the 12 of our bare MgO films that had both, one-shot HSE06 differs from self-consistent HSE06 by 0.3% in the energy for each area, +0.18 eV (+3.1%) in the ionisation energy and +0.05 eV (+1.3%) in the gap."], "thickness_at_the_crystal's_density_nm": 1.33, "r²SCAN+rVV10_phase": "Of the 30 bonds that its middle has as cut, it has broken 0, and it has made 0 new. As vectors they lie 0.02 Å from the crystal's. The coordination there is 6.0. So it keeps its phase.", "energies": {"about": "The film's energy over that of its crystal, for the area of its two faces, so it's their mean.", "surface_energy_J_per_m2": {"r²SCAN+rVV10": 2.705, "r²SCAN": 2.52, "PBEsol": 2.366, "LDA": 2.55, "one-shot HSE06": 2.411, "HSE06": 2.405, "spread_as_percent_of_the_main_value": 13}, "the_compound's_usual_phase": "rock salt (Fm-3m)", "the_film's_energy_over_that_phase's_crystal_meV_per_cation": {"r²SCAN+rVV10": 465.1, "r²SCAN": 433.3, "PBEsol": 406.8, "LDA": 438.4, "one-shot HSE06": 414.6, "HSE06": 413.4}}, "r²SCAN+rVV10_stress": {"about": "The film's stress beyond its crystal's, as the mean of its two faces. It's positive where a face would shrink, and x is along the cell's first axis.", "surface_stress_N_per_m": {"xx": -4.75, "yy": 6.95, "xy": 0.0}}, "levels_eV": {"the_top's_vacuum_over_the_bottom's": {"r²SCAN+rVV10": 0.0, "r²SCAN": 0.0, "PBEsol": 0.0, "LDA": 0.0, "HSE06": 0.0}, "about_the_edges": "Against the vacuum beside each face. The film's own edges are its last filled and first empty levels, wherever in the film they lie. The crystal's edges are those of the bulk, placed by the mean potential at the middle layers' cations, so they leave out surface states and confinement.", "the_film's_own_edges": {"r²SCAN+rVV10": {"top": {"ionisation_energy": 4.86, "electron_affinity": 2.21}, "bottom": {"ionisation_energy": 4.85, "electron_affinity": 2.21}, "gap": 2.65}, "one-shot HSE06": {"top": {"ionisation_energy": 5.69, "electron_affinity": 2.12}, "bottom": {"ionisation_energy": 5.69, "electron_affinity": 2.11}, "gap": 3.58}, "HSE06": {"top": {"ionisation_energy": 5.49, "electron_affinity": 1.96}, "bottom": {"ionisation_energy": 5.49, "electron_affinity": 1.95}, "gap": 3.53}}, "the_crystal's_edges": {"r²SCAN+rVV10": {"top": {"ionisation_energy": 5.8, "electron_affinity": 0.05}, "bottom": {"ionisation_energy": 5.8, "electron_affinity": 0.05}, "gap": 5.75}, "one-shot HSE06": {"top": {"ionisation_energy": 6.58, "electron_affinity": -0.02}, "bottom": {"ionisation_energy": 6.58, "electron_affinity": -0.02}, "gap": 6.6}, "HSE06": {"top": {"ionisation_energy": 6.36, "electron_affinity": -0.28}, "bottom": {"ionisation_energy": 6.36, "electron_affinity": -0.28}, "gap": 6.63}}}, "r²SCAN+rVV10_structure": {"about": "Coordinations are Hoppe's effective ones, with their weighted bond lengths. An anion's charge is Bader's, with its hydrogens'. A face's anions are those down to 1.2 Å under its outer layer of cations.", "space_group_within_0.05_A": "Pmmm", "its_cut_leaves_two_like_faces": true, "the_crystal": {"coordination": 6.0, "bond_A": 2.093, "bader_charge_e": 1.67, "anions": ["1 O on 6 cations at 2.09 Å, -1.67 e"]}, "layers_of_cations_from_the_top": {"coordination": [3.9, 5.9, 6.0, 6.0, 6.0, 6.0, 6.0, 5.9, 3.9], "bond_A": [2.038, 2.077, 2.096, 2.092, 2.094, 2.092, 2.096, 2.077, 2.038], "bader_charge_e": [1.65, 1.66, 1.67, 1.67, 1.67, 1.67, 1.67, 1.66, 1.65]}, "spacings_between_them_A": [1.284, 1.575, 1.448, 1.49, 1.49, 1.448, 1.575, 1.284], "their_changes_from_the_crystal's_percent": [-13.3, 6.4, -2.2, 0.6, 0.6, -2.2, 6.4, -13.3], "each_face's_anions_and_any_foreign_ones_inside": {"top": ["1 O on 4 cations at 2.06 Å, -1.64 e"], "bottom": ["1 O on 4 cations at 2.06 Å, -1.64 e"]}, "cell_A": [[2.961, 0.0, 0.0], [0.0, 4.187, 0.0], [0.0, 0.0, 25.8]], "fractional_positions": {"O": "0.5009 0.9984 0.7279; 0.0008 0.4984 0.6728; 0.5009 0.9984 0.6146; 0.0008 0.4984 0.5574; 0.5009 0.9984 0.5000; 0.0009 0.4984 0.4426; 0.5010 0.9984 0.3854; 0.0010 0.4984 0.3272; 0.5010 0.9984 0.2721", "Mg": "0.5008 0.4985 0.7247; 0.0009 0.9984 0.6749; 0.5008 0.4984 0.6139; 0.0009 0.9984 0.5577; 0.5008 0.4985 0.5000; 0.0009 0.9985 0.4423; 0.5009 0.4985 0.3861; 0.0010 0.9985 0.3251; 0.5010 0.4985 0.2753"}}, "run_times": ["a crystal's r²SCAN+rVV10 relaxation in VASP, with steps from PET-MAD (2 atoms): 89 s on 8 vCPUs (AMD EPYC).", "a search of the faces with the learned potential PET-MAD, 2 runs (18 atoms): 40 to 64 s each on 16 vCPUs (AMD EPYC).", "a film's r²SCAN+rVV10 relaxation in VASP, with steps from PET-MAD (18 atoms): 186 s on 16 vCPUs (AMD EPYC).", "a film's single points in VASP, in r²SCAN+rVV10, r²SCAN, PBEsol and the LDA, with Bader's charges by critic2 (18 atoms): 162 s on 16 vCPUs (Intel Xeon).", "a film's one-shot HSE06 single point in VASP, after one in r²SCAN+rVV10 (18 atoms): 312 s on 16 vCPUs (AMD EPYC).", "a film's HSE06 single point in VASP, after one in r²SCAN+rVV10 (18 atoms): 895 s on 32 vCPUs (AMD EPYC).", "a crystal's single points in VASP, in r²SCAN+rVV10, r²SCAN, PBEsol and the LDA, with Bader's charges by critic2, 2 runs (2 atoms): 75 to 153 s each on 8 vCPUs (AMD EPYC, Intel Xeon).", "a crystal's one-shot HSE06 single point in VASP, after one in r²SCAN+rVV10, 2 runs (2 atoms): 71 to 81 s each on 8 vCPUs (AMD EPYC).", "a crystal's HSE06 single point in VASP, after one in r²SCAN+rVV10, 2 runs (2 atoms): 366 to 424 s each on 16 vCPUs (AMD EPYC)."]}